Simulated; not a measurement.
{"molecule": "TaH2F2", "what": "The cross section and rate for the ionisation of difluorodihydridotantalum by electrons, with its polarisability, in the gas", "formula": "H2F2Ta", "about": "Each species is calculated as one molecule in vacuum, in its lowest form found. Molecules are chosen to fill series, and some have never been made.", "series": ["The ions of MH2F2, in the gas", "The ions of TaHₙF2, in the gas", "The ions of TaH₄₋ₙFₙ, in the gas", "The ions of TaH2Fₙ, in the gas"], "method": {"structure": "The lowest form found of the neutral, a doublet, from starts that the learned potential OrbMol-v2 proposed. It was relaxed in ωB97X-D3(BJ), in PySCF.", "cross_section": "The binary-encounter-Bethe (BEB) model of Kim and Rudd (Phys. Rev. A 50, 3954), a formula with no fitted constant, on the binding and kinetic energies of Hartree–Fock orbitals from PySCF 2.15.1. Those are in def2-TZVP. The level with the largest share (100%) of the orbital that ωB97X-D3(BJ)'s ion lacks is moved to ωB97M-V's vertical ionisation energy, as is any that lies above that, and the others keep Hartree–Fock's energies, which are often too deep. The rates depend strongly on those levels, so they're rougher than the peak. It's the total over all the ions that a collision gives, but leaves out excitation followed by autoionisation. Orbitals of like energies are listed together. Atoms beyond Ne have that basis uncontracted, and SBKJC core potentials, after Huo and Kim (Chem. Phys. Lett. 319, 576). Ionisation from those cores is left out.", "on_G₀W₀'s_levels": "The same sum, on ωB97X-D3(BJ)'s orbitals in that basis, with their binding energies from PySCF's G₀W₀ (density-fitted, by analytic continuation), and with no level moved. Each estimates a band of the photoelectron spectrum, without spin–orbit coupling, though beyond about 20 eV a real band often breaks up into satellites. Levels that DFT puts deeper than 40 eV only keep DFT's energies, and are marked so. A level's make-up is Löwdin's, in the free atoms' orbitals. Each spin has levels of its own, which only roughly stand for the ion's multiplets.", "dipole_and_polarisability": "ωB97M-V without its VV10 term, in PySCF, with all electrons in x2c-TZVPPall and diffuse functions. The polarisability is the electronic part alone, from the dipole in small static fields."}, "checks_against_measurements": ["On 1 measured peak cross section of a transition metal's compound, BEB on Hartree–Fock's levels is off by 0.30 Å² (2.0%), but that is too few to judge. BEB on G₀W₀'s levels is off by 9.7%.", "The rates, and the cross sections away from the peak, aren't checked.", "On 23 measured first photoelectron bands of transition metals' compounds (mostly closed shells), G₀W₀ is off by a mean of 0.25 eV (2.6%) and at most 0.7 eV, which passes the limit of 5% that was set beforehand. Their deeper levels aren't checked.", "On 16 measured polarisabilities (of hydrides, halides, three metallocenes and OsO4), ωB97M-V is off by a mean of 0.31 Å³ (3.6%), which passes the limit of 6% that was set beforehand, as do its trends. It had no case like this one, so this counts as unchecked."], "vertical_ionisation_energy_eV": {"ωB97M-V": 8.4, "PBE0-D3(BJ)": 8.4, "r²SCAN-D4": 8.35, "B2GP-PLYP-D3(BJ)": 8.32, "CCSD(T)": 8.33}, "Hartree–Fock_orbitals_[binding_eV,kinetic_eV,electrons]": [[9.9, 42.8, 1, "moved to the ionisation energy"], [12.4, 22.0, 2], [12.9, 16.9, 1], [13.3, 17.9, 1], [17.9, 82.2, 6], [18.3, 78.3, 2], [18.7, 80.8, 2], [19.7, 80.3, 2], [41.8, 105.9, 2], [42.9, 104.7, 2], [49.8, 47.4, 2], [52.0, 47.6, 4], [89.8, 35.9, 2], [715.7, 1013.4, 4]], "BEB_cross_section_Å²": {"10 eV": 0.134, "12 eV": 0.299, "15 eV": 0.926, "20 eV": 2.16, "30 eV": 4.34, "50 eV": 6.14, "70 eV": 6.75, "100 eV": 6.84, "200 eV": 5.84, "500 eV": 3.68, "1000 eV": 2.3}, "its_peak": {"eV": 88, "Å²": 6.86}, "BEB_rate_coefficient_for_Maxwellian_electrons_m³_per_s": {"kT = 2 eV": {"value": 1.9e-16, "with_the_methods'_highest_and_lowest_ionisation_energies": [1.9e-16, 2e-16]}, "kT = 3 eV": {"value": 1.3e-15, "with_the_methods'_highest_and_lowest_ionisation_energies": [1.3e-15, 1.4e-15]}, "kT = 5 eV": {"value": 8.3e-15, "with_the_methods'_highest_and_lowest_ionisation_energies": [8.3e-15, 8.5e-15]}, "kT = 10 eV": {"value": 4.4e-14, "with_the_methods'_highest_and_lowest_ionisation_energies": [4.4e-14, 4.4e-14]}}, "on_G₀W₀'s_levels": {"G₀W₀_levels_[binding_eV,kinetic_eV,electrons,make-up]": [[8.1, 41.2, 1, "92% Ta 5d"], [11.7, 23.4, 2, "58% H 1s, 37% Ta 5d"], [12.2, 17.7, 1, "61% H 1s, 23% Ta 6s"], [12.6, 18.3, 1, "58% H 1s, 24% Ta 6s"], [15.8, 83.4, 6, "96% F 2p"], [16.3, 79.1, 3, "87% F 2p"], [16.6, 80.8, 1, "86% F 2p"], [17.4, 80.7, 2, "86% F 2p"], [36.2, 109.2, 2, "91% F 2s"], [37.0, 106.4, 2, "87% F 2s"], [45.7, 46.6, 3, "98% Ta 5p", "DFT's"], [46.8, 46.7, 3, "94% Ta 5p", "DFT's"], [80.5, 36.4, 2, "98% Ta 5s", "DFT's"], [674.3, 1012.9, 4, "100% F 1s", "DFT's"]], "BEB_cross_section_Å²": {"10 eV": 0.186, "12 eV": 0.403, "15 eV": 1.22, "20 eV": 2.89, "30 eV": 5.31, "50 eV": 7.26, "70 eV": 7.88, "100 eV": 7.92, "200 eV": 6.68, "500 eV": 4.16, "1000 eV": 2.59}, "its_peak": {"eV": 86, "Å²": 7.97}, "BEB_rate_coefficient_for_Maxwellian_electrons_m³_per_s": {"kT = 2 eV": 2.7e-16, "kT = 3 eV": 1.8e-15, "kT = 5 eV": 1.1e-14, "kT = 10 eV": 5.4e-14}, "agreement": "Its first level, at 8.05 eV, is 4% below ωB97M-V's vertical ionisation energy. Its peak is 16% above that on Hartree–Fock's levels, and its rate at kT = 3 eV is 35% above theirs."}, "in_ωB97M-V": {"dipole_moment_D": 1.26, "mean_polarisability_Å³": 6.43}, "atoms_in_ωB97X-D3(BJ)_Å": "Ta 0.000 0.000 0.000; H 0.121 -1.649 -0.577; H -1.734 -0.027 0.245; F 0.259 1.066 -1.507; F 0.739 -0.025 1.712", "run_times": ["ωB97X-D3(BJ) relaxations of a neutral species, with its vibrations, and its single points in four functionals and with spin–orbit coupling, and its ions at that structure, its Hartree–Fock orbitals and its dipole in small fields, in PySCF (5 atoms): 425 s on 4 vCPUs (AMD EPYC).", "ωB97X-D3(BJ) single points of a neutral and its cation, with the neutral's Hartree–Fock orbitals and G0W0 levels, in PySCF (5 atoms): 20 s on 4 vCPUs (AMD EPYC)."]}